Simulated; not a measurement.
{"formula": "C2H5CdN3O5S", "space_group": "P-1", "property": "band gap under pressure", "method": {"name": "r²SCAN+rVV10, from cells of slightly less and more volume with the shape and atoms relaxed, at 0 K", "program": "dft", "known_error": "In our tests of r²SCAN on nine mostly stiff crystals without moments, the gap's dE/d ln V was on average 1.0 eV from the measured one and its dE/dP 7 meV per GPa, though a soft crystal's error per GPa can be many times that."}, "notes": ["The remaining notes are on the crystal's structure and ground state.", "The gap in r²SCAN+rVV10 is typically 20 to 30% too narrow, by our tests."], "caution": "Some of these results are doubtful; see the notes after them.", "structure": {"cell": {"a": 5.517, "b": 7.774, "c": 9.347, "alpha": 77.82, "beta": 72.68, "gamma": 86.57}, "sites": [["Cd", "1a", 0, 0, 0], ["Cd", "1h", 0.5, 0.5, 0.5], ["C", "2i", 0.0034, 0.5663, 0.7706], ["C", "2i", 0.2958, 0.7301, 0.773], ["O", "2i", 0.2233, 0.2657, 0.5339], ["O", "2i", 0.2565, 0.9476, 0.1593], ["O", "2i", 0.2935, 0.6954, 0.3517], ["O", "2i", 0.3324, 0.137, 0.8034], ["O", "2i", 0.4615, 0.6811, 0.0841], ["N", "2i", 0.0889, 0.3419, 0.1208], ["N", "2i", 0.0951, 0.7629, 0.8824], ["N", "2i", 0.2468, 0.6084, 0.7011], ["H", "2i", 0.0379, 0.2763, 0.5642], ["H", "2i", 0.1065, 0.5262, 0.2558], ["H", "2i", 0.2704, 0.3395, 0.044], ["H", "2i", 0.2574, 0.1924, 0.6247], ["H", "2i", 0.4762, 0.7953, 0.7444], ["S", "2i", 0.4203, 0.7976, 0.1941]], "relaxed_in": "r²SCAN+rVV10", "starting_structure": "a measured one from the Crystallography Open Database"}, "values": {"gap_slope_with_pressure_meV_per_GPa": -30.3, "gap_slope_with_log_volume_eV": 0.65, "least_direct_gap_slope_with_log_volume_eV": null, "hydrostatic_bulk_modulus_GPa": 21.5}, "ground_state": {"method": "r²SCAN+rVV10", "program": "dft", "energy_above_hull_meV_per_atom": 146, "band_gap_eV": 5.12, "magnetic_order": "none"}, "notes_on_the_results": {"notes": ["With 2% less and more volume (steps of 0.02 in ln V), and the shape and atoms relaxed, the pressure changes by +0.44 and −0.42 GPa, which is a bulk modulus of 21.5 GPa. Each 1% of volume changes a by 0.14%, b by 0.84% and c by 0.04%, and the angles too.", "The r²SCAN+rVV10 gap changes by −14 meV when squeezed and by +12 meV when stretched, so dE/d ln V is 0.65 eV and dE/dP is −30.3 meV per GPa.", "The least direct gap changes by −16 meV when squeezed and by −16 meV when stretched. Those make no single slope. The squeezed side alone gives a dE/d ln V of 0.80 eV and the stretched side −0.78, and neither counts as a result.", "A slope of under 1 eV in the volume is within the method's error, so even its sign is unsure."]}, "run_times": {"this_property": ["r²SCAN+rVV10 relaxation in a fixed cell, 11 runs (34 atoms, 112 k-points): from 34 s (4 steps) to 64 s (9 steps) on 16 vCPUs (AMD EPYC), summing to 9.4 min.", "r²SCAN+rVV10 single point with band energies, 3 runs (34 atoms): from 13 s (36 k-points, bands at 68 k-points) to 15 s (32 k-points, bands at 76 k-points) on 16 vCPUs (AMD EPYC), summing to 42 s.", "Together these used 2.7 vCPU-hours."]}}